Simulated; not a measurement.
{"formula": "Y2Pd2Zn3", "space_group": "C2/m", "property": "plasma frequency and Fermi velocity", "method": {"name": "r²SCAN", "program": "The DFT code and BoltzTraP2 26.3.1", "known_error": "In our tests on 28 metals, its plasma frequencies missed the measured ones by 13% in the median and were mostly too high, most of all in the magnets Fe and FeSn, at 1.7 and 2.6 times the measured."}, "notes": ["BoltzTraP2 interpolated the bands from 1214 irreducible k-points. The sums over the Fermi surface are at 300 K, without spin–orbit coupling. The plasma frequency is Drude's, unscreened. All electrons are taken to have one mean free path λ, which isn't calculated. Correlations that make electrons heavier are left out."], "values": {"plasma_frequency_eV": 4.23, "rms_fermi_velocity_1e5_m_per_s": 5.25, "resistivity_times_mean_free_path_1e-16_ohm_m2": 15.5, "lowest_plasma_frequency_eV": 3.3, "highest_plasma_frequency_eV": 5.03, "resistivity_times_mean_free_path_along_best_axis_1e-16_ohm_m2": 11.7, "resistivity_times_mean_free_path_along_worst_axis_1e-16_ohm_m2": 22.9}, "structure": {"cell": {"a": 9.653, "b": 4.243, "c": 6.894, "beta": 111.82}, "sites": [["Y", "4i", 0.3553, 0, 0.2356], ["Pd", "4i", 0.3603, 0, 0.7966], ["Zn", "2a", 0, 0, 0], ["Zn", "4i", 0.123, 0, 0.4364]], "relaxed_in": "r²SCAN", "starting_structure": "a calculated one from the Alexandria database"}, "ground_state": {"method": "r²SCAN", "program": "dft", "energy_above_hull_meV_per_atom": 20, "magnetic_order": "none"}, "notes_on_the_results": {"notes": ["The plasma frequency is 5.03 eV along b, 4.19 at 4° from c and 3.30 at 4° from the normal to the bc plane, with a root mean square of 4.23. On their own k-mesh, these sums have 0.47 states per eV and atom at the Fermi level.", "The resistivity times λ is 11.7 × 10⁻¹⁶ Ω m² along b, 15.5 at 9° from the normal to the ab plane and 22.9 at 9° from a, with a harmonic mean of 15.5."]}, "run_times": {"this_property": ["r²SCAN single point with band energies, 5 runs (7 atoms, 400 k-points): from 9 s (bands at 164 k-points) to 20 s (bands at 1,214 k-points) on 16 vCPUs (AMD EPYC), summing to 72 s.", "BoltzTraP2, band interpolation and Boltzmann transport, 3 runs (7 atoms): from 5 s (5 bands, 164 irreducible k-points) to 8 s (6 bands, 1,214 irreducible k-points) on 4 vCPUs (AMD EPYC), summing to 19 s.", "Together these used 20 vCPU-minutes."]}}